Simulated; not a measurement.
{"series": "Ions by the loss of X from CFClX, in the gas", "what_changes": "the ligand X", "about": "These values are gathered from the members' own records, and the series may have further members that aren't given here. A pair of members is compared in the methods that have both. The methods disagree on it if two put it in opposite orders, each by more than any stated margin, and it's otherwise too close to tell if one is within that margin. Signs are counted likewise. A percentage is null where the mean size is within the margin. Agreement between methods doesn't show that they're right.", "quantities": [{"quantity": "the threshold at 0 K of dissociative attachment, with the electron on what is lost, in eV", "methods_and_checks": ["A threshold is the least energy that an electron has to bring for the parts at rest, with no barrier or resonance calculated, and a negative one means that the step gives out energy. Single points in PySCF, in a triple-zeta basis with diffuse functions (quadruple zeta for CCSD(T)), on ωB97X-D3(BJ) structures, with a shared spin–orbit shift and, unless the value is vertical, zero-point energy. A member may never have been made. Each ion has the lowest form that any start reached. Other isomers weren't searched for, and may lie lower. Thresholds of attachment aren't checked against measurements."], "members": [{"member": "e⁻ + CHFCl → CFCl + H⁻ (X = H)", "ωB97M-V": 2.39, "PBE0-D3(BJ)": 2.8, "r²SCAN-D4": 2.72, "B2GP-PLYP-D3(BJ)": 2.77, "CCSD(T)": 2.45}, {"member": "e⁻ + CFClBr → CFCl + Br⁻ (X = Br)", "ωB97M-V": -1.5, "PBE0-D3(BJ)": -1.12, "r²SCAN-D4": -1.15, "B2GP-PLYP-D3(BJ)": -1.33, "CCSD(T)": -1.49}, {"member": "e⁻ + CFClI → CFCl + I⁻ (X = I)", "ωB97M-V": -1.82, "PBE0-D3(BJ)": -1.44, "r²SCAN-D4": -1.47, "B2GP-PLYP-D3(BJ)": -1.6, "CCSD(T)": -1.79}], "agreement": {"margin": 0.05, "all methods": {"on_each_member's_sign": {"agree": 3, "disagree": 0}, "on_each_pair's_order": {"agree": 3, "disagree": 0}}, "PBE0-D3(BJ) against ωB97M-V": {"on_each_member's_sign": {"agree": 3, "disagree": 0}, "on_each_pair's_order": {"agree": 3, "disagree": 0}, "mean_difference": 0.39, "mean_absolute_difference_as_percent_of_the_mean_size": 20.5, "mean_absolute_difference_in_changes_between_members_as_percent_of_their_mean_size": 0.7}, "r²SCAN-D4 against ωB97M-V": {"on_each_member's_sign": {"agree": 3, "disagree": 0}, "on_each_pair's_order": {"agree": 3, "disagree": 0}, "mean_difference": 0.343, "mean_absolute_difference_as_percent_of_the_mean_size": 18.0, "mean_absolute_difference_in_changes_between_members_as_percent_of_their_mean_size": 0.5}, "B2GP-PLYP-D3(BJ) against ωB97M-V": {"on_each_member's_sign": {"agree": 3, "disagree": 0}, "on_each_pair's_order": {"agree": 3, "disagree": 0}, "mean_difference": 0.257, "mean_absolute_difference_as_percent_of_the_mean_size": 13.5, "mean_absolute_difference_in_changes_between_members_as_percent_of_their_mean_size": 5.0}, "CCSD(T) against ωB97M-V": {"on_each_member's_sign": {"agree": 3, "disagree": 0}, "on_each_pair's_order": {"agree": 3, "disagree": 0}, "mean_difference": 0.0333, "mean_absolute_difference_as_percent_of_the_mean_size": 1.8, "mean_absolute_difference_in_changes_between_members_as_percent_of_their_mean_size": 1.2}}}, {"quantity": "the threshold at 0 K of dissociative ionisation, in eV", "methods_and_checks": ["A threshold is the least energy that an electron has to bring for the parts at rest, with no barrier or resonance calculated, and a negative one means that the step gives out energy. Single points in PySCF, in a triple-zeta basis with diffuse functions (quadruple zeta for CCSD(T)), on ωB97X-D3(BJ) structures, with a shared spin–orbit shift and, unless the value is vertical, zero-point energy. A member may never have been made. Each ion has the lowest form that any start reached. Other isomers weren't searched for, and may lie lower. The check that follows covers only the members that are marked as within it. On 16 measured thresholds of dissociative ionisation (of halomethanes, three hydrides and three carbonyls), ωB97M-V is off by a mean of 0.25 eV (2.1%), which passes the limit of 3% that was set beforehand, as do its trends."], "members": [{"member": "e⁻ + CHFCl → CFCl⁺ + H + 2 e⁻ (X = H)", "ωB97M-V": 13.28, "PBE0-D3(BJ)": 13.28, "r²SCAN-D4": 13.23, "B2GP-PLYP-D3(BJ)": 13.26, "CCSD(T)": 13.33}, {"member": "e⁻ + CFClBr → CFCl⁺ + Br + 2 e⁻ (X = Br)", "ωB97M-V": 11.86, "PBE0-D3(BJ)": 12.04, "r²SCAN-D4": 12.01, "B2GP-PLYP-D3(BJ)": 11.89, "CCSD(T)": 11.93}, {"member": "e⁻ + CFClI → CFCl⁺ + I + 2 e⁻ (X = I)", "ωB97M-V": 11.22, "PBE0-D3(BJ)": 11.43, "r²SCAN-D4": 11.36, "B2GP-PLYP-D3(BJ)": 11.29, "CCSD(T)": 11.31}], "agreement": {"margin": 0.05, "all methods": {"on_each_member's_sign": {"agree": 3, "disagree": 0}, "on_each_pair's_order": {"agree": 3, "disagree": 0}}, "PBE0-D3(BJ) against ωB97M-V": {"on_each_member's_sign": {"agree": 3, "disagree": 0}, "on_each_pair's_order": {"agree": 3, "disagree": 0}, "mean_difference": 0.13, "mean_absolute_difference_as_percent_of_the_mean_size": 1.1, "mean_absolute_difference_in_changes_between_members_as_percent_of_their_mean_size": 10.2}, "r²SCAN-D4 against ωB97M-V": {"on_each_member's_sign": {"agree": 3, "disagree": 0}, "on_each_pair's_order": {"agree": 3, "disagree": 0}, "mean_difference": 0.08, "mean_absolute_difference_as_percent_of_the_mean_size": 0.9, "mean_absolute_difference_in_changes_between_members_as_percent_of_their_mean_size": 9.7}, "B2GP-PLYP-D3(BJ) against ωB97M-V": {"on_each_member's_sign": {"agree": 3, "disagree": 0}, "on_each_pair's_order": {"agree": 3, "disagree": 0}, "mean_difference": 0.0267, "mean_absolute_difference_as_percent_of_the_mean_size": 0.3, "mean_absolute_difference_in_changes_between_members_as_percent_of_their_mean_size": 4.4}, "CCSD(T) against ωB97M-V": {"on_each_member's_sign": {"agree": 3, "disagree": 0}, "on_each_pair's_order": {"agree": 3, "disagree": 0}, "mean_difference": 0.07, "mean_absolute_difference_as_percent_of_the_mean_size": 0.6, "mean_absolute_difference_in_changes_between_members_as_percent_of_their_mean_size": 1.9}}}, {"quantity": "the threshold at 0 K of dissociative attachment, with the electron on what remains, in eV", "methods_and_checks": ["A threshold is the least energy that an electron has to bring for the parts at rest, with no barrier or resonance calculated, and a negative one means that the step gives out energy. Single points in PySCF, in a triple-zeta basis with diffuse functions (quadruple zeta for CCSD(T)), on ωB97X-D3(BJ) structures, with a shared spin–orbit shift and, unless the value is vertical, zero-point energy. A member may never have been made. Each ion has the lowest form that any start reached. Other isomers weren't searched for, and may lie lower. Thresholds of attachment aren't checked against measurements."], "members": [{"member": "e⁻ + CHFCl → CFCl⁻ + H (X = H)", "ωB97M-V": 2.17, "PBE0-D3(BJ)": 2.23, "r²SCAN-D4": 2.15, "B2GP-PLYP-D3(BJ)": 2.18, "CCSD(T)": 2.17}, {"member": "e⁻ + CFClBr → CFCl⁻ + Br (X = Br)", "ωB97M-V": 0.74, "PBE0-D3(BJ)": 0.99, "r²SCAN-D4": 0.93, "B2GP-PLYP-D3(BJ)": 0.81, "CCSD(T)": 0.77}, {"member": "e⁻ + CFClI → CFCl⁻ + I (X = I)", "ωB97M-V": 0.11, "PBE0-D3(BJ)": 0.38, "r²SCAN-D4": 0.28, "B2GP-PLYP-D3(BJ)": 0.22, "CCSD(T)": 0.15}], "agreement": {"margin": 0.05, "all methods": {"on_each_member's_sign": {"agree": 3, "disagree": 0}, "on_each_pair's_order": {"agree": 3, "disagree": 0}}, "PBE0-D3(BJ) against ωB97M-V": {"on_each_member's_sign": {"agree": 3, "disagree": 0}, "on_each_pair's_order": {"agree": 3, "disagree": 0}, "mean_difference": 0.193, "mean_absolute_difference_as_percent_of_the_mean_size": 19.2, "mean_absolute_difference_in_changes_between_members_as_percent_of_their_mean_size": 10.2}, "r²SCAN-D4 against ωB97M-V": {"on_each_member's_sign": {"agree": 3, "disagree": 0}, "on_each_pair's_order": {"agree": 3, "disagree": 0}, "mean_difference": 0.113, "mean_absolute_difference_as_percent_of_the_mean_size": 12.6, "mean_absolute_difference_in_changes_between_members_as_percent_of_their_mean_size": 10.2}, "B2GP-PLYP-D3(BJ) against ωB97M-V": {"on_each_member's_sign": {"agree": 3, "disagree": 0}, "on_each_pair's_order": {"agree": 3, "disagree": 0}, "mean_difference": 0.0633, "mean_absolute_difference_as_percent_of_the_mean_size": 6.3, "mean_absolute_difference_in_changes_between_members_as_percent_of_their_mean_size": 4.9}, "CCSD(T) against ωB97M-V": {"on_each_member's_sign": {"agree": 3, "disagree": 0}, "on_each_pair's_order": {"agree": 3, "disagree": 0}, "mean_difference": 0.0233, "mean_absolute_difference_as_percent_of_the_mean_size": 2.3, "mean_absolute_difference_in_changes_between_members_as_percent_of_their_mean_size": 1.9}}}]}